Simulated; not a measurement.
{"formula": "RaCuFeCmO5", "space_group": "P4mm", "property": "refractive index and optical absorption", "method": {"name": "r²SCAN+U by independent particles, moved to HSE06's gap, without excitons, local fields, phonons or spin–orbit coupling", "program": "dft", "known_error": "In our test on PbTe, whose gap spin–orbit coupling nearly closes, this method falsely made it a solar cell of 28% efficiency."}, "notes": ["Spin–orbit coupling, which is left out, may change the gap and this spectrum.", "HSE06 can hold up moments and open a false gap in a compound that is really a metal, as many with one d electron or a mixed valence are.", "The onsets share the error of HSE06's gap. We have no test on such magnets, and in our tests on four magnetic dioxides of actinides HSE06 missed the measured gap by 0.3 eV on average.", "The remaining notes are on the crystal's structure and ground state.", "Nearly all the compounds of Cm and Ra from which the hull is built are copies of like elements' compounds, so a missing competing phase is likelier than usual.", "With spin–orbit coupling a gap in r²SCAN+U is usually too narrow, so it needn't be nearer the real one than the gap without.", "r²SCAN+U can choose the wrong magnetic order, or give one to a crystal that really has none."], "caution": "Some of these results are doubtful; see the notes after them.", "values": {"refractive_index_at_long_wavelengths": 2.23, "electronic_permittivity": 4.99, "refractive_index_at_589_nm": 2.36, "refractive_index_at_589_nm_by_polarisation": {"across c": 2.47, "along c": 2.12}, "birefringence_at_long_wavelengths": 0.245, "birefringence_at_589_nm": 0.355, "abbe_number": null, "onset_of_direct_absorption_at_1_per_μm_eV": 2.84, "onset_above_band_gap_eV": 0.61, "onset_of_direct_absorption_at_10_per_μm_eV": 3.29, "direct_absorption_at_589_nm_per_μm": 0, "efficiency_of_an_ideal_solar_cell_0.5_μm_thick_by_direct_absorption_percent": 4.3}, "structure": {"cell": {"a": 3.927, "c": 7.951}, "sites": [["Ra", "1a", 0, 0, 0], ["Cu", "1b", 0.5, 0.5, 0.2637], ["Fe", "1b", 0.5, 0.5, 0.72], ["Cm", "1a", 0, 0, 0.4749], ["O", "1b", 0.5, 0.5, 0.952], ["O", "2c", 0.5, 0, 0.2844], ["O", "2c", 0.5, 0, 0.6585]], "relaxed_in": "r²SCAN+U (U = 2.5 eV on Fe)", "starting_structure": "a guess, made by putting other elements into another crystal's structure, with its cell estimated from like compounds, by learned potentials and a fit to DFT's volumes"}, "ground_state": {"method": "r²SCAN+U", "program": "dft", "energy_above_hull_meV_per_atom": 0, "magnetic_order": "antiferromagnetic"}, "notes_on_the_results": {"notes": ["Spin–orbit coupling takes much of r²SCAN+U's gap, so this spectrum, which lacks it, may be far from the real one.", "Every transition is moved up by 2.28 eV, which makes the least direct gap 2.84 eV, as in HSE06. The band gap in HSE06 is 2.23 eV, and without phonons nothing is absorbed between the two.", "The transition across r²SCAN+U's least direct gap is weak: its Kane energy 2|p|²/m is 0.02 eV, as a mean over polarisations (0.03 across c and 0.00 along c). No transition at that point up to 3.0 eV higher has a mean Kane energy of 1 eV.", "Some polarisation reaches 1 per μm at 2.84 eV, and at 3.26 eV all of them do, a spread of 0.42 eV. By axis, it is first reached at 2.84 eV across c and 3.26 eV along c. In between, the strongest absorption falls back to 1.7 per μm, at 2.98 eV.", "Up to 10 eV, the mean ε₂, smoothed by 0.1 eV, has peaks of 4.8 at 3.5 eV, 3.2 at 6.0 eV and 4.3 at 6.8 eV.", "The mean index rises by 0.1294 from 656 to 486 nm, for an Abbe number of 10.5, which doesn't count, since with phonons the crystal would absorb some of that light across its indirect gap.", "Sunlight (AM1.5G) offers 10.1 mA/cm² above the band gap of 2.23 eV, of which a film 500 nm thick on a mirror, with no reflection at its front, absorbs 2.4 by direct transitions. With only the radiative loss of a perfect absorber with that gap, a film's efficiency would be 4.3%. With so indirect a gap a real film also absorbs with a phonon's help, as silicon does, and could be far more efficient. That is as uncertain as the absorption near the edge.", "The shift exceeds the gap that it corrects, so the strength of the absorption near the edge is uncertain. Where that absorption is strong, the index is uncertain too, even at long wavelengths. In a magnet one shift for all transitions is crude, and those within an ion's own shell, which colour many such crystals, are missing. With Cm, spin–orbit coupling could lower the edge by anything from almost nothing to about 1.2 eV, and no value from this spectrum is corrected for that. If p, d or f levels of Cm form a band edge, spin–orbit coupling mixes them, which can brighten a weak or forbidden transition, though not one that parity forbids, and can shrink the spread between polarisations. r²SCAN+U misplaces the f levels of Cm, so the transitions from or to them are unreliable.", "The order of its spins splits polarisations that the given structure makes alike, so the spread of the onsets is unsure, and the birefringence may owe something to that order.", "The remaining notes are on the crystal's structure and ground state.", "The crystal has moments on Cu, which has no U, and in our tests on such compounds so narrow a gap in r²SCAN+U was typically a seventh of HSE06's."]}, "run_times": {"this_property": ["HSE06 single point with band energies (18 atoms, 32 k-points, bands at 3 k-points, spin-polarised): 6.0 min on 32 vCPUs (Intel Xeon).", "r²SCAN+U single point with independent-particle optics, 2 runs (18 atoms, 147 k-points, spin-polarised): 87 s (1 k-point for the optics, 68 empty bands) and 17 min (98 empty bands, k·p interpolation between the k-points) on 16 vCPUs (Intel Xeon).", "Together these used 8.2 vCPU-hours."]}}